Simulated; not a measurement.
{"formula": "CdGa2Te2Se2", "space_group": "C2", "property": "band gap", "method": {"name": "HSE06, without phonons or spin–orbit coupling, but for the values that name the coupling", "program": "dft", "known_error": "In our tests on 150 semiconductors to which it gave 1 to 4 eV, HSE06 missed the measured gap by 0.3 eV on average, and was up to about 1 eV too narrow in ionic ones."}, "notes": ["The change that spin–orbit coupling makes to the gap is from HSE06 made self-consistent with it.", "In our tests on 16 gaps under 4 eV, HSE06 with the coupling was 0.2 eV narrower than measured on average, and it can be 1 eV narrower in an ionic crystal."], "values": {"band_gap_eV": 1.96, "gap_type": "direct", "valence_top_at": "Γ", "conduction_bottom_at": "Γ", "least_direct_gap_eV": 1.96, "band_gap_with_spin_orbit_eV": 1.79, "least_direct_gap_with_spin_orbit_eV": 1.79}, "structure": {"cell": {"a": 8.337, "b": 11.155, "c": 5.944, "beta": 133.25}, "sites": [["Cd", "2a", 0, 0, 0], ["Ga", "2a", 0, 0.5013, 0], ["Ga", "2b", 0, 0.2643, 0.5], ["Te", "4c", 0.217, 0.6464, 0.4739], ["Se", "4c", 0.228, 0.3689, 0.9931]], "relaxed_in": "r²SCAN+rVV10", "starting_structure": "a calculated one, made by putting other elements into a structure from the Materials Project or the Crystallography Open Database and relaxing it with the learned potential PET-OMat"}, "ground_state": {"method": "r²SCAN+rVV10", "program": "dft", "energy_above_hull_meV_per_atom": 12, "band_gap_eV": 1.56, "band_gap_with_spin_orbit_eV": 1.41, "magnetic_order": "none"}, "run_times": {"this_property": ["HSE06 single point with band energies (7 atoms, 48 k-points, bands at 4 k-points): 24 s on 16 vCPUs (Intel Xeon).", "HSE06 single point (7 atoms, 16 k-points): 7 s on 16 vCPUs (Intel Xeon).", "HSE06+SOC single point (7 atoms, 16 k-points): 58 s on 16 vCPUs (Intel Xeon).", "Together these used 24 vCPU-minutes."]}}